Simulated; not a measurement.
{"formula": "Ti4ZnC2Bi", "space_group": "P-6m2", "property": "optical response and colour of a metal", "method": {"name": "r²SCAN", "program": "dft", "known_error": "In our tests on 21 metals, its reflectance near 633 nm missed the measured one by 4 percentage points in the median, but by 19 to 28 in copper, TiN and AuAl₂, and in an earlier test by 38 in VN."}, "notes": ["The spectrum is that of independent particles, without local fields or spin–orbit coupling. The free electrons' damping isn't calculated, but taken as 0.1 eV. The transitions between bands are smeared by 0.1 eV, and their lifetimes, which would smooth peaks and dips, are left out.", "A reflectance is a flat surface's at normal incidence, and the colour is that of its mirror reflection in daylight. They and ε are means over polarisations. The film is free-standing and has that mean ε, and the sunlight is AM1.5G. The sphere is far smaller than the wavelength, and a value for a range is a mean over photon energy. The dip is the lowest clear local minimum from 390 to 750 nm, and its place is only rough.", "The lowest plasmon is taken as the first energy at which ε₁ rises through zero with an ε₂ under 2, or under 5 if that zero is sharp. The strongest peak of energy loss can lie far higher. Over 8 eV ε₁ often grazes zero, so the plasmon can be many eV wide, and another zero could have counted. Its energy hasn't been tested against measurement."], "structure": {"cell": {"a": 3.172, "c": 13.596}, "sites": [["Ti", "2g", 0, 0, 0.3233], ["Ti", "2h", "1/3", "2/3", 0.1615], ["Zn", "1a", 0, 0, 0], ["C", "2i", "2/3", "1/3", 0.2435], ["Bi", "1d", "1/3", "2/3", 0.5]], "relaxed_in": "r²SCAN", "starting_structure": "a calculated one from the Open Quantum Materials Database"}, "values": {"unscreened_plasma_energy_of_free_electrons_eV": 3.8, "least_unscreened_plasma_energy_over_polarisations_eV": 1.96, "polarisation_of_plasmon_and_onset": "across c", "lowest_plasmon_eV": 15.52, "interband_onset_eV": null, "reflectance_percent": {"450 nm": 45, "550 nm": 49, "633 nm": 52, "650 nm": 53}, "permittivity_at_633_nm": {"ε1": -1.2, "ε2": 17}, "dip_in_reflectance": {"wavelength_nm": 410, "reflectance_percent": 41}, "interband_ε2": {"0.5 eV": 87, "0.75 eV": 66, "1 eV": 37, "1.25 eV": 25, "1.5 eV": 24, "2 eV": 17, "3 eV": 12, "5 eV": 11}, "plasmonic_quality_−ε1/ε2_at_633_nm": 0.07, "colour_CIELAB": {"L*": 76, "a*": 2, "b*": 6, "C*": 7}, "sunlight_absorbed_by_an_opaque_piece_percent": 42, "daylight_through_a_10_nm_film_percent": 29, "width_of_hyperbolic_range_eV": 0.0, "absorption_of_a_small_sphere_in_water_um2_per_um3": {"400 to 700 nm": 16, "700 to 1350 nm": 5.5}, "mean_interband_ε2_from_800_to_2500_nm": 45}, "ground_state": {"method": "r²SCAN", "program": "dft", "energy_above_hull_meV_per_atom": 94, "magnetic_order": "none"}, "notes_on_the_results": {"notes": ["The free electrons' plasma energy is 3.80 eV (4.4 across c and 2.0 along c). The plasmon is given for light polarised across c, where the crystal conducts best. That polarisation's ε₁ first rises through zero at 2.54 eV, but with an ε₂ of 14 that is too damped to count as a plasmon. The lowest zero that is sharp, or has little loss, is the plasmon at 15.52 eV.", "Up to 8 eV, the mean ε₂ of the transitions between bands has a local peak of 87 at 0.5 eV. For light polarised across c, the ε₂ of the transitions between bands is already over 1 at 0.3 eV, the lowest energy that is looked at, so no onset is given. A clear window, in which it stays under 1 just above the plasmon, is looked for only where the plasmon lies under 5 eV.", "At 633 nm, depending on the polarisation, it reflects 54% across c and 48% along c, a contrast of 5 points by the unrounded values.", "Between 0.5 and 5 eV, a small sphere of it in water absorbs with its most prominent peak at 4.80 eV, where its cross-section for each volume is 50 μm² per μm³ and ε is −1.6 + 7.8i for the polarisation that absorbs most. The sphere's plasmon needs ε₁ near −3.5 and a small ε₂.", "From 3.22 eV to 4.93 eV, ε₁ is negative for one polarisation and positive for another, and that is the widest of several such stretches. But to count as hyperbolic it has to be larger in size than ε₂ in both, and no such range is 0.05 eV wide. Within that stretch it comes nearest at 4.52 eV, where ε is −3.6 + 10i across c and 5.3 + 15i along c."]}, "run_times": {"this_property": ["r²SCAN single point with independent-particle optics (8 atoms, 784 k-points, 100 bands, k·p interpolation between the k-points): 46 s on 4 vCPUs (AMD EPYC)."]}}